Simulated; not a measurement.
{"formula": "SrHI3O9", "space_group": "P2_1/c", "property": "relaxed structure and ground state", "method": {"name": "MS2", "program": "VASP 6.6.1", "in_general": "The crystal is relaxed with density functional theory in VASP, a plane-wave PAW code, using MS2, a meta-GGA functional, with spin. DFT starts from a learned potential's guess (PET-MAD or PET-OMat) where that lies near the starting structure, and from the starting structure too where the guess goes far. A few collinear magnetic orders are tried wherever a moment survives, and the relaxation keeps the starting symmetry unless such an order lowers it. All this is at 0 K, for perfectly ordered crystals, without zero-point energy, spin–orbit coupling, a Hubbard U or long-range dispersion forces. VASP gives the energies, forces and stresses, and our own optimiser moves the atoms and the cell, with the stress corrected for the finite cutoff. In our tests, runs on one structure settled in states up to 0.17 eV per atom apart, and volumes were up to 8% too small."}, "structure": {"cell": {"a": 7.06, "b": 16.183, "c": 7.372, "beta": 93.29}, "sites": [["Sr", "4e", 0.239, 0.0444, 0.3752], ["H", "4e", 0.0569, 0.6287, 0.8113], ["I", "4e", 0.1536, 0.2321, 0.0319], ["I", "4e", 0.268, 0.5243, 0.3801], ["I", "4e", 0.382, 0.6848, 0.8653], ["O", "4e", 0.1167, 0.5135, 0.1747], ["O", "4e", 0.1441, 0.1866, 0.2599], ["O", "4e", 0.1569, 0.162, 0.6146], ["O", "4e", 0.1759, 0.0562, 0.0198], ["O", "4e", 0.1801, 0.61, 0.767], ["O", "4e", 0.2167, 0.7479, 0.4695], ["O", "4e", 0.4129, 0.2224, 0.0123], ["O", "4e", 0.4458, 0.6136, 0.0462], ["O", "4e", 0.4815, 0.0249, 0.805]], "relaxed_in": "MS2", "starting_structure": "a calculated one from the Open Quantum Materials Database", "before_relaxation": {"space_group": "P2_1/c", "cell": {"a": 6.987, "b": 15.782, "c": 7.273, "beta": 93.35}, "sites": [["Sr", "4e", 0.2431, 0.0421, 0.3818], ["H", "4e", 0.044, 0.6308, 0.8079], ["I", "4e", 0.1469, 0.2299, 0.0326], ["I", "4e", 0.2676, 0.5269, 0.3857], ["I", "4e", 0.3812, 0.6879, 0.8569], ["O", "4e", 0.1152, 0.5178, 0.1747], ["O", "4e", 0.1366, 0.1853, 0.27], ["O", "4e", 0.1562, 0.1611, 0.6247], ["O", "4e", 0.1704, 0.0576, 0.0233], ["O", "4e", 0.1725, 0.6124, 0.7589], ["O", "4e", 0.215, 0.7399, 0.4627], ["O", "4e", 0.4126, 0.218, 0.0163], ["O", "4e", 0.4408, 0.6156, 0.046], ["O", "4e", 0.4823, 0.0265, 0.8063]]}}, "values": {"volume_Å3_per_atom": 15.02, "density_g_per_cm3": 4.84, "formation_energy_eV_per_atom": -0.925, "band_gap_eV": 3.48, "least_direct_gap_eV": 3.48, "magnetic_order": "none"}, "notes_on_the_results": {"notes": ["Relaxed SrHI₃O₉: space group P2_1/c, 56 atoms in the primitive cell, 15.02 Å³ per atom, 4.84 g/cm³", "Neighbours: Sr has 9 O (8 at 2.53 to 2.69 and 1 at 3.17 Å) [1 more O at 3.53 Å]. H has 1 O at 0.99 Å, and faces 1 O at 1.72 Å (O–H···O 179°). I1 and I3 have 4 O (3 at 1.80 to 1.98 and 1 at 2.24 to 2.40 Å). I2 has 3 O (1 at 1.80, 1 at 1.81 and 1 at 1.82 Å) [IO₃ trigonal pyramid]. O1 has 1 I at 1.81 Å and 2 Sr at 2.57 and 2.59 Å. O2 has 2 I at 1.84 and 2.40 Å and 1 Sr at 2.53 Å. O3 has 1 H at 1.72 Å on another atom, 1 I at 1.82 Å and 1 Sr at 2.68 Å. O4 and O9 have 1 I at 1.80 to 1.82 Å and 1 Sr at 2.64 to 2.69 Å. O5 has 1 H at 0.99 Å, 1 I at 1.98 Å and 1 Sr at 2.65 Å. O6 has 1 I at 1.80 Å. O7 has 2 I at 1.85 and 2.24 Å (122° apart). O8 has 1 I at 1.80 Å and 2 Sr at 2.53 and 3.17 Å.", "Formation energy: −0.925 eV per atom, from fcc Sr (space group Fm-3m), H₂ molecules, solid I₂ (space group Cmce) and O₂ molecules.", "Magnetism: no moments survive from a start with parallel spins.", "Band gap (MS2): 3.48 eV, direct, at the zone-boundary point k = (0.5, 0, 0). The valence bands are as high at a point near k = (0.24, 0.03, 0.13), to within 0.01 eV. Here k is in the reciprocal axes of the conventional cell."]}, "run_times": {"this_calculation": ["The learned potential PET-MAD, first guess at the structure, which DFT may not use (56 atoms): 27 s on 4 vCPUs (AMD EPYC).", "VASP, MS2 single point, 2 runs (56 atoms): 19 min (8 k-points, spin-polarised, light settings) and 24 min (24 k-points) on 16 vCPUs (AMD EPYC).", "The learned potential PET-OMat, finite-difference Hessian to precondition DFT's relaxation (56 atoms): 29 s on 4 vCPUs (AMD EPYC).", "VASP, MS2 relaxation (56 atoms, 8 k-points, 4 steps): 29 min on 16 vCPUs (AMD EPYC).", "VASP, MS2 single point with band energies (56 atoms, 12 k-points, bands at 91 k-points): 86 min on 16 vCPUs (AMD EPYC).", "Together these used 42 vCPU-hours."]}}